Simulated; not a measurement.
{"material": "amorphous Ge₂₉Sn₂₇In₂₃Zn₂₁ oxide", "family": "amorphous oxide semiconductors", "design": {"base": "Sn", "second": "In", "second_percent": 23, "third": "Ge", "third_percent": 29, "fourth": "Zn", "fourth_percent": 21}, "nominal_atomic_percent": {"Ge": 10.84, "In": 8.6, "O": 62.62, "Sn": 10.09, "Zn": 7.85}, "method": "One cell of this glass, which learned potentials quenched from the melt and DFT then relaxed. One cell's values scatter about the glass's. Springs kept the hot anions from pairing. So fast a quench leaves more disorder than a real glass has, and the composition may really crystallise or unmix. VASP then calculated the cells in r²SCAN+rVV10 at one k-point, without spin. A cell counts as relaxed if no force is over 0.15 eV/Å. A learned potential proposes how the ions follow a strain or a field, and directions in which it slides are pinned. That can leave one cell's modulus a fifth too high. The moduli are Voigt's averages, an upper bound. Neighbours are counted within 1.32 times the cation's usual distance to its three nearest anions, and their means are over the cations. The mean bond length averages each kind of bond's median. The formation energy is from the elements' crystals and molecules, whose runs had their own cutoff and k-meshes, with no correction. The electrons' responses are plain r²SCAN's. ε∞ is from our DFT code, by perturbation theory on a 3×3×3 mesh, with the cells as VASP had relaxed them. The ions' part of κ is VASP's, with Born charges from a finite field at one k-point. The spectrum is VASP's, of independent electrons on a 3×3×3 mesh, with the empty bands raised by HSE06's shift. Tauc's line is fitted where α is 30,000 to 200,000 per cm, and no gap is given where it ends well below the cells' lowest transitions. The index is at 633 nm, from our DFT code's ε∞, with that spectrum's dispersion.", "check_against_measurements": {"summary": "Against measurements on dense films and bulk glasses of oxides and oxynitrides, this method's mean error, and its root-mean-square error in a change, were: density 1% low and 5% (45 cases); Young's modulus 18% low and 21% (29 cases); index 1% high and 3% (34 cases); dielectric constant κ 3% low and 37% (76 cases); Tauc gap 13% low and 23% (31 cases, and 1 with no value). Over amorphous materials of all sorts, they were 1% high and 2% for 50 bond lengths, and 1% high and 13% for 53 coordination numbers. No formation energy or thermal conductivity was compared. Those cases had ε∞ from VASP's finite field at one k-point, so the index and κ with our DFT code's ε∞ haven't been compared with measurements.", "properties": {"density": {"bar": "met", "least_change_taken_as_resolved": "12%"}, "Young's modulus": {"bar": "missed, with an error in a change of 21% (23% among films), against a bar of 11% and 64% for predicting no change", "least_change_taken_as_resolved": "26%"}, "refractive index": {"bar": "missed, with an error in a change of 4.1% among films, against a bar of 3.5% and 19% for predicting no change", "least_change_taken_as_resolved": "7%"}, "dielectric constant κ": {"bar": "missed, with an error in a change of 37% (45% among films), against a bar of 15% and 90% for predicting no change", "least_change_taken_as_resolved": "57%"}, "mean bond length": {"bar": "missed, with an error in a change of 2.7% among films, against a bar of 2% and 22% for predicting no change", "least_change_taken_as_resolved": "4%"}, "mean coordination number": {"bar": "missed, with an error in a change of 13% (15% among films), against a bar of 10% and 69% for predicting no change", "least_change_taken_as_resolved": "17%"}}}, "atoms_in_the_cell": {"Ge": 11, "In": 10, "O": 65, "Sn": 10, "Zn": 8}, "density_g_per_cm3": 5.946, "youngs_modulus_gpa": 104.159, "mean_coordination": 5.205, "mean_bond_length_angstrom": 2.027, "formation_energy_ev_per_atom": -1.723, "static_dielectric_constant": 14.284, "refractive_index": 2.053, "bulk_modulus_gpa": 104.462, "shear_modulus_gpa": 39.045, "electronic_dielectric_constant": 4.028, "hse06_gap_between_levels_at_gamma_ev": 2.426, "failures": [], "structure_from_the_learned_potential": {"cubic_cell_side_angstrom": 10.959, "positions_angstrom": {"Ge": [[0.836, 7.306, 4.255], [0.066, 1.623, 4.906], [5.163, 8.418, 5.217], [3.104, 3.498, 1.023], [7.881, 6.673, 9.256], [2.368, 7.387, 0.249], [0.102, 3.781, 0.31], [9.829, 9.915, 3.91], [4.522, 8.322, 2.006], [8.804, 9.706, 8.97], [0.845, 5.478, 6.48]], "In": [[3.189, 7.802, 7.775], [6.771, 3.696, 4.282], [10.351, 4.576, 3.709], [2.772, 4.711, 8.89], [9.322, 1.5, 2.174], [4.003, 10.808, 6.985], [2.279, 10.224, 3.801], [10.773, 9.974, 0.671], [7.555, 6.7, 3.827], [3.751, 5.597, 4.099]], "O": [[1.657, 6.372, 7.86], [5.961, 10.937, 2.255], [10.695, 2.525, 3.366], [3.739, 9.574, 5.185], [0.347, 7.135, 5.904], [6.403, 4.059, 6.307], [3.2, 9.437, 1.982], [2.449, 7.142, 3.642], [10.432, 6.713, 3.272], [10.784, 10.828, 2.603], [1.572, 10.832, 10.891], [3.311, 8.369, 10.032], [8.928, 0.259, 0.581], [0.776, 8.003, 0.905], [0.588, 9.071, 4.094], [9.472, 6.665, 10.183], [8.691, 2.954, 8.02], [4.576, 1.283, 5.594], [4.885, 10.876, 10.545], [0.168, 4.16, 9.588], [3.164, 3.882, 2.719], [10.101, 0.164, 5.192], [7.506, 1.705, 5.258], [4.492, 3.408, 8.617], [4.933, 9.112, 7.877], [10.956, 5.035, 1.514], [3.733, 6.898, 1.315], [5.883, 8.682, 0.927], [7.405, 9.804, 10.08], [10.341, 2.832, 5.92], [7.775, 2.962, 2.493], [10.262, 5.119, 7.356], [6.305, 7.301, 9.782], [6.291, 9.894, 5.5], [1.612, 3.895, 7.311], [6.486, 2.534, 0.006], [4.179, 7.027, 5.883], [8.843, 8.555, 4.527], [5.814, 5.415, 3.556], [5.419, 2.237, 3.462], [1.658, 6.041, 10.376], [10.456, 9.728, 9.527], [3.787, 4.612, 10.851], [6.663, 7.394, 5.671], [8.278, 5.796, 1.882], [0.102, 1.228, 8.383], [2.14, 9.662, 7.545], [3.973, 2.024, 0.568], [3.011, 0.914, 2.799], [7.244, 5.09, 10.218], [5.473, 8.103, 3.455], [5.971, 1.133, 8.007], [1.135, 4.969, 4.791], [8.473, 10.602, 7.482], [3.217, 0.985, 8.604], [1.768, 1.226, 5.066], [8.542, 4.956, 4.696], [8.241, 10.792, 3.225], [7.487, 5.863, 7.794], [9.519, 2.97, 0.503], [3.724, 3.882, 5.313], [1.511, 2.84, 0.636], [9.088, 8.649, 1.459], [8.502, 8.15, 8.193], [4.34, 6.052, 8.366]], "Sn": [[9.962, 6.833, 1.27], [7.736, 1.467, 7.21], [7.757, 4.0, 0.775], [4.928, 1.757, 9.644], [5.391, 9.073, 9.84], [7.514, 9.969, 1.279], [6.301, 0.466, 4.228], [1.46, 10.915, 8.922], [10.76, 3.081, 7.881], [3.393, 2.302, 4.158]], "Zn": [[3.25, 0.152, 0.901], [0.066, 6.186, 9.103], [5.728, 5.916, 6.894], [5.719, 1.803, 1.595], [8.398, 4.608, 6.717], [7.977, 8.777, 6.293], [4.806, 3.033, 6.751], [5.352, 5.457, 9.93]]}}, "structure_relaxed_by_dft": {"cubic_cell_side_angstrom": 10.947, "positions_angstrom": {"Ge": [[0.844, 7.288, 4.251], [0.069, 1.619, 4.897], [5.155, 8.41, 5.223], [3.11, 3.499, 1.018], [7.881, 6.66, 9.241], [2.372, 7.361, 0.272], [0.101, 3.783, 0.307], [9.811, 9.895, 3.907], [4.528, 8.305, 2.01], [8.809, 9.69, 8.95], [0.854, 5.497, 6.491]], "In": [[3.177, 7.789, 7.762], [6.752, 3.694, 4.272], [10.324, 4.563, 3.725], [2.776, 4.705, 8.898], [9.315, 1.499, 2.171], [3.997, 10.803, 6.979], [2.27, 10.201, 3.785], [10.766, 9.959, 0.677], [7.522, 6.706, 3.805], [3.732, 5.588, 4.076]], "O": [[1.644, 6.373, 7.903], [5.94, 10.913, 2.251], [10.702, 2.524, 3.353], [3.743, 9.585, 5.163], [0.419, 7.173, 5.927], [6.378, 4.054, 6.289], [3.197, 9.417, 1.971], [2.455, 7.151, 3.61], [10.408, 6.7, 3.284], [10.771, 10.825, 2.598], [1.573, 10.824, 10.885], [3.306, 8.338, 10.024], [8.913, 0.263, 0.573], [0.768, 7.986, 0.91], [0.577, 9.057, 4.081], [9.467, 6.68, 10.189], [8.674, 2.953, 7.998], [4.575, 1.29, 5.593], [4.889, 10.849, 10.533], [0.121, 4.168, 9.57], [3.136, 3.874, 2.719], [10.083, 0.166, 5.19], [7.498, 1.704, 5.249], [4.495, 3.406, 8.619], [4.928, 9.099, 7.858], [10.927, 5.021, 1.529], [3.748, 6.87, 1.329], [5.888, 8.659, 0.924], [7.405, 9.783, 10.057], [10.339, 2.856, 5.894], [7.767, 2.956, 2.498], [10.242, 5.129, 7.327], [6.299, 7.28, 9.765], [6.29, 9.885, 5.504], [1.615, 3.899, 7.309], [6.491, 2.525, 10.946], [4.138, 7.024, 5.862], [8.813, 8.536, 4.517], [5.79, 5.407, 3.526], [5.405, 2.236, 3.453], [1.659, 5.99, 10.415], [10.461, 9.719, 9.516], [3.821, 4.614, 10.848], [6.642, 7.372, 5.672], [8.252, 5.791, 1.87], [0.108, 1.246, 8.369], [2.139, 9.656, 7.545], [3.979, 2.019, 0.566], [2.994, 0.912, 2.793], [7.272, 5.067, 10.187], [5.491, 8.107, 3.457], [5.963, 1.106, 8.005], [1.13, 5.011, 4.78], [8.474, 10.587, 7.462], [3.212, 0.991, 8.606], [1.772, 1.223, 5.075], [8.51, 4.961, 4.683], [8.224, 10.783, 3.226], [7.476, 5.856, 7.776], [9.509, 2.957, 0.505], [3.706, 3.883, 5.305], [1.524, 2.843, 0.588], [9.069, 8.643, 1.48], [8.51, 8.128, 8.177], [4.332, 6.041, 8.343]], "Sn": [[9.943, 6.828, 1.285], [7.721, 1.458, 7.2], [7.753, 3.988, 0.774], [4.93, 1.748, 9.638], [5.385, 9.047, 9.823], [7.499, 9.96, 1.266], [6.297, 0.459, 4.22], [1.454, 10.908, 8.917], [10.737, 3.096, 7.863], [3.385, 2.293, 4.159]], "Zn": [[3.25, 0.153, 0.902], [0.065, 6.2, 9.121], [5.712, 5.901, 6.874], [5.72, 1.803, 1.594], [8.377, 4.61, 6.691], [7.966, 8.744, 6.296], [4.78, 3.041, 6.749], [5.376, 5.414, 9.888]]}}, "run_times": ["r²SCAN response to a field in our DFT code, 4 runs (99 to 104 atoms): 28 to 33 s each on one H100."]}